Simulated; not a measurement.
{"formula": "Pd8Ge2Si", "space_group": "C2/m", "property": "orbital make-up of the electronic states", "method": {"name": "r²SCAN, with Löwdin's projections of the states", "program": "our DFT code", "known_error": "In our tests on 61 crystals, our DFT code and VASP agreed within 0.05 eV on a centre and 1 point on a share nine times in ten, but another choice of orbitals often changes a share by 10 to 60% of itself, and typically moves a centre by 0.1 eV, or by 0.3 for an early metal's d and 0.7 for a metal's p."}, "notes": ["Our DFT code projects the states on free atoms' orbitals, made orthogonal by Löwdin's method, and our own script averages over energy, so counts and shares are approximate.", "A shell's centre is the mean energy of the middle 80% of its filled states, over all its element's atoms, and its marks are the means around their 10% and 90% points. Its count includes its share of the bonds, so a formally empty shell has one too.", "Energies are from the Fermi level, and states are counted down to −12 eV, or −17 for Ge 4s, Ge 4p and Si 3p. A shell may have gaps between its marks, so its centre is a mean and needn't be a level. Weight in a distant band can pull a mark far out, and the centre too.", "Densities of states are of both spins, and are converged to about 5%, except beside narrow peaks and in dips. Those at the Fermi level are averaged over about 0.1 eV, so beside a steep edge they take in its tail.", "The rest of the states lies in shells that aren't named, such as most elements' outer s, or in no orbital, as between the atoms. Most metals' empty p shells aren't projected on, so their neighbours' counts and shares take in part of that weight."], "values": {"filled_shells": {"Pd 4d": {"electrons_per_atom": 9.3, "centre_eV": -3.11, "lower_mark_eV": -5.3, "upper_mark_eV": -1.3}, "Ge 4s": {"electrons_per_atom": 1.4, "centre_eV": -9.5, "lower_mark_eV": -10.7, "upper_mark_eV": -2.5}, "Ge 4p": {"electrons_per_atom": 2.7, "centre_eV": -4.36, "lower_mark_eV": -6.2, "upper_mark_eV": -0.8}, "Si 3p": {"electrons_per_atom": 2.7, "centre_eV": -4.31, "lower_mark_eV": -6.1, "upper_mark_eV": -0.8}}, "states_at_the_fermi_level_per_eV_per_atom": 0.33, "mean_states_per_eV_per_atom_in_ranges_from_the_fermi_level": {"−1.5 to 0 eV": 0.8, "−0.3 to 0 eV": 0.37, "0 to 0.3 eV": 0.32, "0 to 1.5 eV": 0.27}, "shares_at_the_fermi_level_percent": {"Pd 4d": 51, "Ge 4p": 22, "Si 3p": 9, "Ge 4s": 3, "the rest": 15}, "states_at_the_fermi_level_per_eV_per_atom_of_its_element": {"Pd 4d": 0.23, "Ge 4s": 0.061, "Ge 4p": 0.4, "Si 3p": 0.34}}, "structure": {"cell": {"a": 14.801, "b": 4.094, "c": 5.676, "beta": 107.96}, "sites": [["Pd", "4i", 0.0936, 0, 0.4399], ["Pd", "4i", 0.1605, 0, 0.9669], ["Pd", "4i", 0.2942, 0, 0.694], ["Pd", "4i", 0.4749, 0, 0.2179], ["Ge", "4i", 0.3212, 0, 0.2969], ["Si", "2a", 0, 0, 0]], "relaxed_in": "r²SCAN", "starting_structure": "a calculated one from the Alexandria database"}, "ground_state": {"method": "r²SCAN", "program": "our DFT code", "energy_above_hull_meV_per_atom": 27, "magnetic_order": "none"}, "notes_on_the_results": {"notes": ["Within 1.5 eV of the Fermi level the density of states, per eV and atom and averaged over about 0.1 eV, is highest (1.73) at −1.35 eV. Within 1.5 eV of the Fermi level it is lowest (0.19) at +0.70 eV."]}, "run_times": {"this_property": ["Our DFT code, r²SCAN single point with density of states (11 atoms, 567 k-points, 3,468-point k-mesh for the density of states): 83 s on 16 vCPUs (AMD EPYC)."]}}